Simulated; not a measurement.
{"material": "P6₃/mmc V₂AlC(0001) on Fm-3m CoSi₂(111)", "family": "joints between two conductors", "design": {"substrate": "CoSi2", "film": "V2AlC", "fit": 1}, "method": "One abrupt interface between two stoichiometric slabs in vacuum, at 0 K, with the film strained to the substrate. Indices are on the axes of each space group's standard setting. Each crystal was relaxed beforehand in r²SCAN+rVV10 in VASP. The learned potential PET-MAD ranked its faces and endings, and with D3 chose the arrangement, and but for magnetic metals and some other magnets set the film's thinning and inner displacements and each slab's far face, which DFT holds as they are. r²SCAN+rVV10 in our DFT code (PAW, 480 eV, dipole correction) relaxed up to 6 Å on each side of the interface, and the same atoms of each slab alone, for up to three pairs of endings. The values are those of the pair with the highest work of separation less the cost of its two cuts, which is the potential's less what the bare slabs gain in DFT.", "check_against_measurements": {"summary": "The works were compared with published values for 30 pairs. The 6 pairs of solid elements, whose values rest on estimated surface energies, were 0.27 J/m² off (root mean square), but the 24 of a metal on a carbide, nitride or boride, mostly measured as liquid drops and then raised by 28% (the median by which the solid metals' calculated surface energies exceed their liquids' measured surface tensions), were 1.3 J/m² too high on average, and their differences hardly beat predicting none (1.15 against 1.26 J/m²). The work functions of 41 faces, nearly all of elements, were 0.31 eV off, and 0.11 eV too low on average. Works between other compounds, and the distance, are unchecked. About a fifth of the library was added after this comparison: most of its magnets, ordered alloys and semimetals, every crystal of over 24 atoms, and those with Pr, Nd or a noble gas.", "properties": {"work of separation": {"bar": "missed, with an error in a change of 1.18 J/m², against a bar of 0.45 and 1.44 for predicting no change", "least_change_taken_as_resolved": "1.45 J/m²"}, "contact potential": {"bar": "missed, with an error in a change of 0.41 eV, against a bar of 0.30 and 0.82 for predicting no change", "least_change_taken_as_resolved": "0.45 eV"}}}, "warnings": ["Nothing tests how far the two crystals would react in time, or whether this interface could be grown. Other faces, endings or oxygen contents can give very different values."], "substrate": {"formula": "CoSi2", "space_group": "Fm-3m", "lattice_lengths_A": [5.308, 5.308, 5.308], "face": "(111)", "cells_in_the_ending": 1, "outer_planes_before_relaxing": "Si, Co at 0.8 Å, Si at 1.5 Å", "on_the_relaxed_bare_face": "each element's outermost atom lies at a depth of 0.0 Å for Si and 0.7 Å for Co", "bare_work_function_eV": 5.22}, "film": {"formula": "V2AlC", "space_group": "P6_3/mmc", "lattice_lengths_A": [2.88, 2.88, 13.097], "face": "(0001)", "cells_in_the_ending": 1, "outer_planes_before_relaxing": "V, C at 1.1 Å, V at 2.3 Å", "on_the_relaxed_bare_face": "each element's outermost atom lies at a depth of 0.0 Å for V, 1.1 Å for C and 4.4 Å for Al", "note": "The lattice lengths are the unstrained crystal's, and the bare levels the strained film's.", "bare_work_function_eV": 4.97}, "fit": "7 cells of V₂AlC(0001) on 4 of CoSi₂(111), with [41-50] along [10-1], in 48.8 Å² and 104 atoms; the film is strained by −1.5% and −1.5% in the plane and +0.9% along its normal", "values": {"work_of_separation_J_per_m2": 4.62, "shortest_distance_across_A": 2.31, "contact_potential_eV": -0.25}, "standard_errors": {}, "definitions": {"work_of_separation_J_per_m2": "The energy to part the interface into two relaxed slabs, with the film still strained.", "shortest_distance_across_A": "The shortest distance between an atom of the substrate and one of the film.", "contact_potential_eV": "The film's work function less the substrate's, on the bare faces that join."}, "search": ["the learned potential PET-MAD, with D3's dispersion, relaxed 32 placings of 2 pairs of endings, and has a work of separation of 5.00 J/m² for this one", "CoSi₂ ends, before relaxing and in one cell of its face, in Si, Co at 0.8 Å, Si at 1.5 Å", "V₂AlC ends, before relaxing and in one cell of its face, in V, C at 1.1 Å, V at 2.3 Å"], "other_endings": [], "bonding": "shortest distance across 2.31 Å (V–Si, the film's atom first); contacts within 1.17 times their covalent radii and 0.7 Å of both atoms' shortest: V–Si 24.6 per nm² at 2.31–2.78 Å, V–Co 18.4 per nm² at 2.68–3.10 Å", "structure": {"cell_A": [[7.507, 0.0, 0.0], [-3.753, 6.501, 0.0], [0.0, 0.0, 38.4]], "symbols": "Si Co Si Si Co Si Si Co Si Si Co Si Si Co Si Si Co Si Si Co Si Si Co Si Si Co Si Si Co Si Si Co Si Si Co Si Si Co Si Si Co Si Si Co Si Si Co Si Al V C V Al V C V Al V C V Al V C V Al V C V Al V C V Al V C V Al V C V Al V C V Al V C V Al V C V Al V C V Al V C V Al V C V", "substrate_atoms": 48, "positions_from_the_learned_potential_A": [[-0.01, 2.17, 7.48], [3.75, 6.5, 8.1], [1.87, 1.08, 8.88], [7.5, 0.0, 10.4], [1.87, 1.08, 11.17], [-0.0, 2.17, 11.94], [1.86, 1.1, 13.46], [-0.04, 2.17, 14.25], [7.51, 0.0, 15.02], [-0.04, 2.17, 16.46], [3.75, 6.5, 17.45], [2.03, 0.9, 17.84], [-1.88, 5.42, 7.48], [5.63, 3.25, 8.1], [-0.0, 4.33, 8.88], [5.63, 3.25, 10.4], [-0.01, 4.33, 11.17], [-1.88, 5.42, 11.94], [-0.0, 4.34, 13.46], [-1.86, 5.45, 14.25], [5.61, 3.28, 14.98], [-1.85, 5.45, 16.46], [5.51, 3.41, 17.36], [-0.0, 4.33, 17.88], [3.75, 2.17, 7.48], [-0.0, 6.5, 8.1], [5.63, 1.08, 8.88], [3.75, 0.0, 10.4], [5.62, 1.08, 11.17], [3.75, 2.17, 11.94], [5.62, 1.07, 13.46], [3.75, 2.17, 14.25], [3.79, 0.0, 14.98], [3.75, 2.16, 16.48], [3.95, 0.02, 17.37], [5.71, 1.3, 17.84], [1.87, 5.42, 7.48], [1.87, 3.25, 8.1], [3.75, 4.33, 8.88], [1.87, 3.25, 10.4], [3.75, 4.33, 11.17], [1.87, 5.42, 11.94], [3.77, 4.34, 13.46], [1.89, 5.39, 14.25], [1.86, 3.22, 14.98], [1.89, 5.38, 16.46], [1.79, 3.07, 17.37], [3.52, 4.29, 17.84], [-1.61, 4.65, 30.92], [4.29, 4.96, 28.71], [-2.15, 6.2, 27.57], [-1.61, 4.65, 26.42], [4.29, 4.96, 24.26], [-1.61, 4.65, 22.11], [-2.13, 6.23, 20.99], [4.32, 5.0, 19.89], [3.22, 3.72, 30.92], [1.61, 4.03, 28.71], [2.68, 5.27, 27.57], [3.21, 3.72, 26.42], [1.61, 4.03, 24.26], [3.24, 3.68, 22.07], [2.7, 5.24, 20.99], [1.61, 4.02, 19.85], [5.36, 1.87, 30.92], [3.75, 2.17, 28.71], [4.82, 3.41, 27.57], [5.36, 1.86, 26.42], [3.75, 2.17, 24.26], [5.32, 1.86, 22.08], [4.82, 3.4, 20.9], [3.75, 2.17, 19.56], [0.53, 2.8, 30.92], [-1.07, 3.1, 28.71], [-0.0, 4.34, 27.57], [0.53, 2.79, 26.42], [-1.08, 3.1, 24.26], [0.53, 2.79, 22.11], [-0.0, 4.34, 21.0], [-1.08, 3.1, 19.85], [2.68, 0.94, 30.92], [1.07, 1.24, 28.71], [2.14, 2.48, 27.57], [2.68, 0.93, 26.42], [1.07, 1.24, 24.26], [2.7, 0.97, 22.08], [2.15, 2.48, 20.9], [1.01, 1.25, 19.89], [1.07, 5.58, 30.92], [-0.54, 5.89, 28.71], [4.28, 0.62, 27.57], [1.07, 5.58, 26.42], [-0.54, 5.89, 24.26], [1.07, 5.58, 22.11], [4.28, 0.63, 20.91], [-0.53, 5.89, 19.85], [-0.0, 0.01, 30.92], [5.9, 0.31, 28.71], [-0.54, 1.55, 27.57], [7.5, 0.0, 26.42], [5.9, 0.31, 24.26], [-0.0, 0.0, 22.15], [-0.58, 1.55, 20.99], [5.92, 0.26, 19.89]], "relaxed_positions_A": [[-0.01, 2.17, 7.48], [3.75, 6.5, 8.1], [1.87, 1.08, 8.88], [7.5, 0.0, 10.4], [1.87, 1.08, 11.17], [-0.0, 2.17, 11.94], [1.86, 1.1, 13.47], [-0.03, 2.16, 14.25], [7.5, 0.0, 15.03], [-0.06, 2.17, 16.47], [3.75, 6.5, 17.48], [2.04, 0.92, 17.88], [-1.88, 5.42, 7.48], [5.63, 3.25, 8.1], [-0.0, 4.33, 8.88], [5.63, 3.25, 10.4], [-0.01, 4.33, 11.17], [-1.88, 5.42, 11.94], [0.0, 4.33, 13.47], [-1.86, 5.45, 14.25], [5.6, 3.28, 14.99], [-1.85, 5.46, 16.47], [5.52, 3.4, 17.37], [-0.0, 4.34, 17.92], [3.75, 2.17, 7.48], [-0.0, 6.5, 8.1], [5.63, 1.08, 8.88], [3.75, 0.0, 10.4], [5.62, 1.08, 11.17], [3.75, 2.17, 11.94], [5.62, 1.06, 13.47], [3.75, 2.16, 14.23], [3.79, 0.0, 14.99], [3.75, 2.17, 16.47], [3.94, 0.02, 17.37], [5.69, 1.31, 17.88], [1.87, 5.42, 7.48], [1.87, 3.25, 8.1], [3.75, 4.33, 8.88], [1.87, 3.25, 10.4], [3.75, 4.33, 11.17], [1.87, 5.42, 11.94], [3.78, 4.33, 13.46], [1.9, 5.39, 14.25], [1.86, 3.22, 14.99], [1.9, 5.37, 16.47], [1.8, 3.08, 17.38], [3.52, 4.28, 17.88], [-1.61, 4.65, 30.96], [4.29, 4.96, 28.75], [-2.15, 6.19, 27.61], [-1.61, 4.65, 26.46], [4.29, 4.96, 24.3], [-1.61, 4.64, 22.15], [-2.13, 6.23, 21.04], [4.33, 5.0, 19.93], [3.22, 3.72, 30.96], [1.61, 4.03, 28.75], [2.68, 5.27, 27.61], [3.21, 3.72, 26.46], [1.61, 4.03, 24.3], [3.23, 3.68, 22.12], [2.7, 5.23, 21.04], [1.6, 4.03, 19.87], [5.36, 1.86, 30.96], [3.75, 2.17, 28.75], [4.82, 3.41, 27.61], [5.36, 1.86, 26.46], [3.75, 2.17, 24.3], [5.32, 1.86, 22.12], [4.82, 3.39, 20.94], [3.75, 2.17, 19.6], [0.53, 2.79, 30.96], [-1.07, 3.1, 28.75], [-0.0, 4.34, 27.61], [0.53, 2.79, 26.46], [-1.08, 3.1, 24.3], [0.53, 2.79, 22.15], [-0.0, 4.34, 21.04], [-1.08, 3.11, 19.87], [2.68, 0.94, 30.96], [1.07, 1.24, 28.75], [2.14, 2.48, 27.61], [2.68, 0.93, 26.46], [1.07, 1.24, 24.3], [2.7, 0.96, 22.12], [2.16, 2.48, 20.94], [1.01, 1.26, 19.93], [1.07, 5.58, 30.96], [-0.54, 5.88, 28.75], [4.28, 0.62, 27.61], [1.07, 5.57, 26.46], [-0.54, 5.88, 24.3], [1.07, 5.57, 22.15], [4.28, 0.64, 20.94], [-0.54, 5.88, 19.87], [-0.0, 0.01, 30.96], [5.9, 0.31, 28.75], [-0.54, 1.55, 27.61], [7.5, 0.0, 26.46], [5.9, 0.31, 24.3], [-0.0, 0.0, 22.17], [-0.58, 1.55, 21.03], [5.91, 0.26, 19.93]], "largest_force_eV_per_A": 0.014}, "run_times": ["structure search with the learned potential PET-MAD and D3 (104 atoms): 147 s on 16 vCPUs (AMD EPYC).", "r²SCAN+rVV10 relaxation of a slab in our DFT code, 3 runs (48 to 104 atoms): 75 to 478 s each on 16 vCPUs (AMD EPYC, Intel Xeon).", "r²SCAN+rVV10 single point of a slab in our DFT code, 3 runs (48 to 104 atoms): 56 to 379 s each on 16 vCPUs (Intel Xeon)."]}